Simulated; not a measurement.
{"fragment": "CH3", "formula": "CH3", "covered_by": "CO*, 6 in the cell, or 5.7 a nm²", "face": "δ-Ni₂Si(100)", "about": "Part of a network of reactions for the thermal atomic layer deposition of Ni2Si on itself. The slab was cut from the crystal at rev-vdW-DF2's lattice (a = 5.016, b = 3.715, c = 7.040 Å), and is 6.9 Å thick, with its lowest 44% of atoms held and Ni outermost. In rev-vdW-DF2 it had the lowest surface energy, by only 1 to 3%, of 57 endings of 9 low-index faces that aren't polar, each in its smallest cell, at chemical potentials midway between those of the film's equilibria with its two neighbouring solids. In rev-vdW-DF2's tests of this slab with Cl, CO and an adatom, a finer k-mesh than the energies' moved an energy of adsorption by up to 0.007 eV (0.5%), a wider cell (where the site was the same) by 0.009 eV (0.7%), and more held layers by 0.07 eV (5.0%), where the percentages are of those energies' mean size. The film is taken to be this form of the crystal, though it may grow in another, or be amorphous.", "method": "Plane-wave PAW DFT in our DFT code. rev-vdW-DF2 made the structures and vibrations, from starts that learned potentials proposed, and r²SCAN+rVV10, optB88-vdW and RPBE are single points on those structures. optB88-vdW is close kin to rev-vdW-DF2, so their agreement shows little. RPBE has no dispersion, so it binds large fragments too weakly, to the slab and to each other. A star marks what is adsorbed. Energies are electronic, with no zero-point energy unless they say so. PET-MAD ran with D3 dispersion. The slab is Ni48Si24, with its lowest 32 atoms held, in a cell of 1.05 nm² by 22.5 Å, with a dipole correction. Its k-mesh is 2×2 shifted for structures and 3×3 for energies, which are extrapolated from a Gaussian smearing of 0.2 eV. Each energy had a search for lower electronic states. rev-vdW-DF2's also tested for a magnet, and the other methods have spin only where it found one. In a bond or a structure the slab's atoms are marked (s) and the layer's (l), and z is from the slab's highest atom under the layer alone. Atoms count as bonded within 1.22 times the sum of their covalent radii plus 0.1 Å, and hollows of different stacking aren't told apart. Wavenumbers are with the slab held still, so by the reduced mass the stretch of a bond to one of its atoms is too low, by up to about half where that atom is much the lighter. The layer is held still too, so the stretch of a heavy atom's bond to one of its light atoms can be several times too low. The layer's copies are spectators, and whatever the equation names is added to them. Every structure has that same count, which stay whole on the slab but are arranged anew, and its energy is taken against the layer alone, as its own search arranged it, which needn't be the lowest way. What is added can squeeze the spectators into the rest of a small cell, which can cost more than on a wide face at this coverage. Only a metal atom that is added, bare or in a complex, may bond to spectators, and not if one of its ligands is their like. Any other bond to one counts as another species, and so as another step. Whether such a layer would form, or last at a process's temperature, isn't tested here.", "the_layer_alone_in_rev-vdW-DF2": {"copies_by_their_bonds": {"C to 1 Ni": 6}}, "known_errors": ["Against 9 binding energies of H, O and small molecules on Ru, Rh and Ir, derived from measurements, the mean absolute error was 0.33 eV (29% of the mean size) in rev-vdW-DF2, 0.49 (43%) in r²SCAN+rVV10, 0.33 (29%) in optB88-vdW and 0.29 (25%) in RPBE. In rev-vdW-DF2, all of them were too strong. RPBE's error is mostly that of NH₃ and two alkanes, which it binds too weakly or not at all. In rev-vdW-DF2, 7 differences between them of over 0.2 eV (0.61 on average) were 25% off, and 100% had the right sign. So rev-vdW-DF2 missed our pass mark (0.2 eV and 25%, with differences under 50% off and 85% right in sign). Trends between faces are barely tested. No measured case had a halogen, a precursor or a large ligand, or was on Mo or a compound.", "That check is of clean faces. Among spectators only two values were checked, water's binding among O on Ru and CO's barrier to burning among O on Rh (with 0.44 of a layer, against the measured 0.5), and the mean absolute error was 0.18 eV (20% of the mean size) in rev-vdW-DF2, 0.33 (37%) in r²SCAN+rVV10, 0.18 (21%) in optB88-vdW and 0.27 (30%) in RPBE. These are too few for a pass.", "A lower arrangement may exist. A fragment that is no step's reactant has seldom had such a start.", "Of 161 random states and tops on covered faces, a search twice as long from another seed found one lower by over 0.1 eV for 29 (18%), by 1.12 eV at most, and only a higher one for 25. It found one for 1 of the 2 that had none.", "In 14 random cases with no spin in the narrower cells, VASP's r²SCAN+rVV10 gave the saddles' heights over their two ends within 0.008 eV of this program's on average (1.0% of their mean size), and 0.04 eV at worst."], "search": "The learned potential PET-MAD relaxed 64 starts, and then 32 changes to the lowest. Another learned potential relaxed the lowest again. DFT relaxed 3 of the proposed structures.", "reaction": "CH3(g) → CH3*", "its_energy_eV": {"covered": {"rev-vdW-DF2": -2.1, "r²SCAN+rVV10": -2.1, "optB88-vdW": -2.04, "RPBE": -1.42, "range": "0.68 eV, 36% of their mean size (0.06 eV without RPBE)", "signs": "agree"}, "clean": {"rev-vdW-DF2": -2.18, "r²SCAN+rVV10": -2.15, "optB88-vdW": -2.11, "RPBE": -1.64}}, "rise_from_the_clean_face_eV": {"rev-vdW-DF2": 0.08, "r²SCAN+rVV10": 0.05, "optB88-vdW": 0.07, "RPBE": 0.22, "range": "0.17 eV, 162% of their mean size (0.03 eV without RPBE)", "signs": "agree"}, "in_rev-vdW-DF2": {"bonded": "C to 1 Ni and 1 Si", "bonded_on_the_clean_face": "C to 1 Ni and 1 Si; H to 1 Ni", "bonds_to_the_slab_Å": {"C1–Si(s)": [1.95], "C1–Ni(s)": [2.27]}, "own_bonds_Å": {"C1–H2": 1.13, "C1–H3": 1.1, "C1–H4": 1.1}, "bader_charge_e": -0.57, "bader_charges_e": {"C1": -0.69, "H2": 0.02, "H3": 0.05, "H4": 0.05}, "work_function_eV": {"the_layer_alone": 5.7, "with_it": 5.57}, "wavenumbers_cm-1": "150 243 315 454 684 703 1243 1316 1393 2677 2959 3032", "to_the_nearest_spectators_Å": ["H2–C(l) 2.95", "H4–C(l) 3.06", "H3–C(l) 3.06"], "structure_Å": "C1 0.00 0.00 1.07; H2 -0.77 -0.82 1.14; H3 -0.44 0.85 1.61; H4 0.88 -0.39 1.61; Si(s) 0.68 0.72 -0.61; Ni(s) -0.94 -0.99 -0.74; C(l) -2.76 -2.92 1.73; C(l) 1.93 -3.25 1.37; C(l) -3.35 1.75 1.37"}, "run_times": ["a search for a fragment's layers with the learned potential PET-MAD (112 atoms): 4,357 s on 16 vCPUs (AMD EPYC).", "anneals by molecular dynamics, and relaxations with a learned potential, and not DFT (84 atoms): 110 s on one shared H100.", "relaxations with a learned potential, and not DFT, 2 runs (84 to 88 atoms): 2 s each on one shared H100.", "rev-vdW-DF2 relaxation of a slab in our DFT code, 7 runs (84 to 88 atoms): 65 to 246 s each on 16 vCPUs (AMD EPYC, Intel Xeon).", "rev-vdW-DF2 single point on a slab in our DFT code, with a search for lower electronic states, 3 runs (84 to 88 atoms): 34 to 423 s each on 16 vCPUs (AMD EPYC, Intel Xeon).", "a search for a fragment's poses with the learned potential PET-MAD (76 atoms): 157 s on 16 vCPUs (AMD EPYC).", "a search for a fragment's poses among spectators with the learned potential PET-MAD (88 atoms): 369 s on 16 vCPUs (Intel Xeon).", "r²SCAN+rVV10 single point on a slab in our DFT code, with a search for lower electronic states, 2 runs (84 to 88 atoms): 183 to 208 s each on 16 vCPUs (AMD EPYC, Intel Xeon).", "optB88-vdW single point on a slab in our DFT code, with a search for lower electronic states, 2 runs (84 to 88 atoms): 45 to 62 s each on 16 vCPUs (AMD EPYC).", "RPBE single point on a slab in our DFT code, with a search for lower electronic states, 2 runs (84 to 88 atoms): 36 to 42 s each on 16 vCPUs (AMD EPYC).", "rev-vdW-DF2 force constants of an adsorbate by finite differences in our DFT code (88 atoms): 280 s on 16 vCPUs (AMD EPYC)."]}